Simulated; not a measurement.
{"formula": "Pt2Cu3Au", "space_group": "P4/mmm", "property": "plasma frequency and Fermi velocity", "method": {"name": "r²SCAN", "program": "The DFT code and BoltzTraP2 26.3.1", "known_error": "In our tests on 28 metals, its plasma frequencies missed the measured ones by 13% in the median and were mostly too high, most of all in the magnets Fe and FeSn, at 1.7 and 2.6 times the measured."}, "notes": ["BoltzTraP2 interpolated the bands from 546 irreducible k-points. The sums over the Fermi surface are at 300 K, without spin–orbit coupling. The plasma frequency is Drude's, unscreened. All electrons are taken to have one mean free path λ, which isn't calculated. Correlations that make electrons heavier are left out."], "structure": {"cell": {"a": 2.794, "c": 10.598}, "sites": [["Pt", "2g", 0, 0, 0.1638], ["Cu", "1c", 0.5, 0.5, 0], ["Cu", "2h", 0.5, 0.5, 0.3263], ["Au", "1b", 0, 0, 0.5]], "relaxed_in": "r²SCAN", "starting_structure": "a calculated one from the Alexandria database"}, "values": {"plasma_frequency_eV": 6.74, "rms_fermi_velocity_1e5_m_per_s": 7.85, "resistivity_times_mean_free_path_1e-16_ohm_m2": 8.97, "lowest_plasma_frequency_eV": 6.28, "highest_plasma_frequency_eV": 6.96, "resistivity_times_mean_free_path_along_best_axis_1e-16_ohm_m2": 8.06, "resistivity_times_mean_free_path_along_worst_axis_1e-16_ohm_m2": 11.6}, "ground_state": {"method": "r²SCAN", "program": "dft", "energy_above_hull_meV_per_atom": 10, "magnetic_order": "none"}, "notes_on_the_results": {"notes": ["The plasma frequency is 6.96 eV in the ab plane and 6.28 along c, with a root mean square of 6.74. On their own k-mesh, these sums have 0.39 states per eV and atom at the Fermi level.", "The resistivity times λ is 8.06 × 10⁻¹⁶ Ω m² in the ab plane and 11.6 along c, with a harmonic mean of 8.97."]}, "run_times": {"this_property": ["r²SCAN single point with band energies, 4 runs (6 atoms, 512 k-points): from 17 s (bands at 98 k-points) to 31 s (bands at 320 k-points) on 4 vCPUs (AMD EPYC), summing to 1.7 min.", "r²SCAN single point with band energies (6 atoms, 512 k-points, bands at 546 k-points): 9 s on 16 vCPUs (AMD EPYC).", "BoltzTraP2, band interpolation and Boltzmann transport, 3 runs (6 atoms, 8 bands): from 15 s (255 irreducible k-points) to 17 s (546 irreducible k-points) on 4 vCPUs (AMD EPYC), summing to 48 s.", "Together these used 12 vCPU-minutes."]}}